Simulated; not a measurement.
{"film": "amorphous In–Ga–Zn oxide (In:Ga:Zn = 4:2:3)", "defect": "an oxygen vacancy", "method": "Plane-wave PAW DFT in VASP 6.6.1, with the potentials In_d, Ga_d_GW, Zn, O and H, at 450 eV, in a periodic amorphous cell of about 72 metal atoms, made self-consistent at the one k-point (¼, ¼, ¼). Each run begins with a rough one in PBEsol, which in a charged cell gives a BRMIX warning, as it starts from neutral atoms. Every run is a single point at a structure that r²SCAN relaxed in our DFT code, in a cell that a learned potential had quenched. A defect's structure is a minimum from a search about one site. It needn't be the lowest there, nor its charge the stable one. The cell has one defect for about 100 O, and a uniform background cancels any charge. Its O are matched to the perfect film's by the least movement, which also names any vacant site, and a distance from the defect is from the nearest of that site and its H. The O K edge is the absorption of X-rays by one O's 1s electron, in the dipole approximation, as the mean of three polarisations. The cell is made self-consistent, without spin, with a whole 1s electron or half of one taken from that O and from the cell, in the meta-GGA r²SCAN or LAK. With that density held, the empty levels are found at four special k-points. A line's energy is its level, plus the cost in total energy of the whole hole in the same functional, plus one constant for each method, which puts crystalline ZnO's highest peak at 537.6 eV, the median of seven published spectra, which span 1.1 eV. Lines are Gaussians, 1 eV wide at half height, and there are no vibrations or excitations of a second electron. Everything is for 528 to 548 eV. The edge is where the cross-section first reaches 0.25 Mb, the mean energy is weighted by it, and a peak is a maximum that stands out by 3% of the highest. An initial-state shift is the depth of r²SCAN's 1s level with no hole, less the mean in the perfect cell. For that, the levels of the half of the atoms that lie furthest from the defect are aligned with the perfect cell's. The O is the hydroxyl's, or at a vacancy the one within 4 Å whose level the vacancy changes most, up or down. It's compared with the O at the same site of the perfect film. A film's spectrum would be the mean over all its O. In, Ga and Zn count as bonded to O within 2.65, 2.35 and 2.5 Å, and to H within 2.45, 2.2 and 2.25, and H to O within 1.3.", "film's_making": "The film is modelled by 6 cubic, periodic and stoichiometric cells of 168 atoms, with no surface and no hydrogen of their own. A learned potential cooled each from a melt, at 10 K/ps from 1,900 to 700 K, at no pressure. 2 more of this film's cells were dropped for beginning to crystallise. r²SCAN relaxed the cells to zero pressure, though a cube keeps a shear stress of about 1 GPa, and aged them: it put a vacancy (neutral, and +2) or a proton at each O, or a hydride beside each metal atom, relaxed, undid that and relaxed again, and kept any form that was over 0.04 eV lower with no O–O or metal–metal bond. A wider search can still find lower ones. A sputtered or ALD film isn't made so, and its structure may differ.", "known_errors": "At three sites in r²SCAN with a whole hole, a 3×3×3 mesh in place of the four k-points changed the cross-section by 1% on average, and moved the edge and peaks by at most 0.1 eV, though a faint peak can come or go. No larger cell was tried, and no second code has repeated a spectrum.", "lab_check": "Six measured peaks of crystalline β-Ga₂O₃, In₂O₃ and Mg(OH)₂ were compared with our nearest ones. On the scale that we had fixed beforehand, from the highest peaks of ZnO and MgO, r²SCAN's with a whole hole were 1.0 eV off on average, or 30% of the peaks' spacing, which misses our bar of 15%. That matched different peaks of MgO, so after seeing the spectra we set the scale here on ZnO alone. On it the miss is 0.5 eV (15%) with a whole hole in either functional, which is no fresh test. Half a hole does as well on the oxides, but gives no separate first peak in the hydroxide. The heights weren't checked, and we found no measured spectrum of a film like these or of a defect.", "series": "O K edges: oxygen vacancies in amorphous In–Ga–Zn oxide (In:Ga:Zn = 4:2:3)", "cell": {"name": "cell 5, site 95", "atoms_with_no_defect": "In32 Ga16 Zn24 O96", "side_Å": 12.91, "film's_density_g/cm³": 6.04}, "charge": "0", "metals_about_the_vacant_site_in_the_perfect_film": "In2Zn2", "atoms_within_4_Å_of_the_defect_or_described_below,_by_their_numbers_in_this_cell,_xyz_in_Å": "the vacant site: 0.00 0.00 0.00; Zn 70: 1.68 0.67 0.30; In 10: -0.63 0.13 1.80; Zn 60: -0.20 -2.00 -0.47; In 28: -0.65 0.41 -2.29; O 117: 0.44 -2.28 1.41; O 157: 0.04 2.31 -1.47; O 131: -1.96 2.21 0.77; O 79: -1.36 -1.73 -2.13; O 154: -2.69 -0.31 1.55; O 125: 1.34 0.12 -2.86; O 78: 2.92 -0.77 1.13; Ga 47: -0.84 3.29 -0.17; O 74: -2.67 0.93 -1.91; O 112: -1.79 -2.95 0.35; O 156: 0.42 1.44 3.14; O 98: 3.18 1.12 -0.98; In 17: -3.48 0.85 -0.01; O 108: 0.98 -3.22 -1.36; O 133: 2.66 1.95 1.59; Ga 34: 2.20 -2.27 1.92; O 114: -0.73 -0.93 3.80", "about_this_form": ["In r²SCAN this form's highest filled level lies 0.3 to 0.7 eV under the conduction edge. "], "O": "atom 117", "is": "the most changed O within 4 Å", "neighbours_(and_how_many_O_each_metal_has)": "Ga at 1.83 Å (4 O), Zn at 2.00 Å (4 O), In at 2.11 Å (5 O)", "from_the_defect_Å": 2.72, "in_the_perfect_film": "Ga at 1.80 Å (4 O), Zn at 2.02 Å (5 O), In at 2.05 Å (5 O)", "moved_from_there_Å": 0.15, "initial-state_shift_in_r²SCAN_eV": -0.15, "of_which_the_change_from_the_perfect_film_eV": 0.52, "absorption_in_the_perfect_film": {"cross-section_in_Mb_at_every_0.5_eV_from_528_eV": {"r²SCAN, whole hole": "0.00 0.00 0.00 0.00 0.02 0.06 0.16 0.29 0.40 0.53 0.61 0.66 0.68 0.63 0.60 0.62 0.67 0.66 0.63 0.76 0.86 0.75 0.66 0.67 0.66 0.70 0.69 0.60 0.56 0.55 0.47 0.43 0.45 0.44 0.41 0.39 0.36 0.36 0.38 0.39 0.38", "r²SCAN, half a hole": "0.00 0.00 0.00 0.01 0.04 0.09 0.18 0.28 0.45 0.65 0.68 0.67 0.61 0.58 0.62 0.66 0.68 0.64 0.71 0.89 0.91 0.81 0.80 0.77 0.81 0.89 0.88 0.79 0.74 0.66 0.58 0.58 0.57 0.55 0.51 0.45 0.43 0.45 0.46 0.45 0.41", "LAK, whole hole": "0.00 0.00 0.00 0.00 0.02 0.07 0.18 0.31 0.40 0.53 0.59 0.63 0.65 0.60 0.59 0.61 0.66 0.62 0.59 0.73 0.83 0.72 0.63 0.64 0.63 0.68 0.68 0.59 0.56 0.54 0.46 0.43 0.45 0.43 0.41 0.38 0.36 0.36 0.38 0.38 0.36"}, "peaks_in_eV_(and_Mb)": {"r²SCAN, whole hole": "533.9 (0.69), 536.2 (0.68), 538.0 (0.86), 540.7 (0.72)", "r²SCAN, half a hole": "532.8 (0.68), 535.9 (0.68), 537.7 (0.93), 540.7 (0.90), 547.2 (0.46)", "LAK, whole hole": "533.8 (0.65), 536.1 (0.66), 538.0 (0.83), 540.7 (0.70)"}, "edge_eV": {"r²SCAN, whole hole": 531.34, "r²SCAN, half a hole": 531.37, "LAK, whole hole": 531.27}, "mean_energy_eV": {"r²SCAN, whole hole": 538.99, "r²SCAN, half a hole": 539.25, "LAK, whole hole": 538.98}}, "absorption_with_the_defect": {"cross-section_in_Mb_at_every_0.5_eV_from_528_eV": {"r²SCAN, whole hole": "0.00 0.00 0.00 0.00 0.02 0.09 0.22 0.36 0.43 0.53 0.65 0.67 0.71 0.72 0.69 0.65 0.64 0.65 0.63 0.67 0.71 0.68 0.62 0.63 0.64 0.59 0.55 0.52 0.55 0.58 0.53 0.47 0.47 0.44 0.39 0.36 0.34 0.36 0.42 0.44 0.42", "r²SCAN, half a hole": "0.00 0.00 0.00 0.02 0.08 0.15 0.26 0.37 0.49 0.65 0.74 0.75 0.72 0.70 0.71 0.71 0.69 0.65 0.70 0.83 0.86 0.75 0.72 0.76 0.76 0.71 0.66 0.66 0.70 0.69 0.63 0.61 0.59 0.54 0.47 0.42 0.41 0.46 0.51 0.49 0.43", "LAK, whole hole": "0.00 0.00 0.00 0.00 0.03 0.12 0.26 0.37 0.43 0.53 0.63 0.63 0.67 0.70 0.66 0.63 0.63 0.62 0.58 0.62 0.67 0.65 0.59 0.61 0.62 0.57 0.53 0.51 0.54 0.57 0.51 0.47 0.46 0.42 0.38 0.35 0.34 0.37 0.43 0.43 0.40"}, "peaks_in_eV_(and_Mb)": {"r²SCAN, whole hole": "534.3 (0.73), 538.0 (0.71), 539.8 (0.65), 542.5 (0.58), 547.4 (0.45)", "r²SCAN, half a hole": "533.2 (0.75), 537.8 (0.87), 539.7 (0.77), 542.2 (0.71), 547.1 (0.51)", "LAK, whole hole": "534.4 (0.70), 538.1 (0.67), 539.8 (0.63), 542.4 (0.57), 547.3 (0.44)"}, "edge_eV": {"r²SCAN, whole hole": 531.09, "r²SCAN, half a hole": 530.95, "LAK, whole hole": 530.98}, "mean_energy_eV": {"r²SCAN, whole hole": 538.88, "r²SCAN, half a hole": 539.01, "LAK, whole hole": 538.87}}, "change_from_the_perfect_film_eV": {"edge": {"r²SCAN, whole hole": -0.25, "r²SCAN, half a hole": -0.41, "LAK, whole hole": -0.29}, "mean energy": {"r²SCAN, whole hole": -0.11, "r²SCAN, half a hole": -0.25, "LAK, whole hole": -0.11}}, "run_times": ["r²SCAN ground state, with core levels and field gradients, in VASP, 2 runs (167 to 168 atoms): 657 to 1,546 s each on 16 vCPUs (AMD EPYC, Intel Xeon).", "r²SCAN single point with a core hole, and its absorption at that density, in VASP, 2 runs (167 to 168 atoms): 2,325 to 2,397 s each on 16 vCPUs (AMD EPYC, Intel Xeon).", "r²SCAN single point with half a core hole, and its absorption at that density, in VASP, 2 runs (167 to 168 atoms): 2,304 to 2,820 s each on 16 vCPUs (AMD EPYC).", "LAK single point with a core hole, and its absorption at that density, in VASP, 2 runs (167 to 168 atoms): 1,882 to 2,495 s each on 16 vCPUs (Intel Xeon).", "LAK ground state, with core levels and field gradients, in VASP, 2 runs (167 to 168 atoms): 751 to 897 s each on 16 vCPUs (AMD EPYC)."]}